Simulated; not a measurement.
{"formula": "LiSn(NH2)3", "space_group": "P2_1/c", "property": "spin–orbit splittings at the band edges", "method": {"name": "r²SCAN with spin–orbit coupling", "program": "dft", "known_error": "In our tests on 11 semiconductors with no atom heavier than tellurium, r²SCAN's split-off energies were typically 5% under the measured ones (in Carrier and Wei, arXiv:cond-mat/0403409), while its gaps are usually too narrow, and its spin splittings have had only one test against measurement (Sakano et al., arXiv:1205.3005)."}, "notes": ["The bands, and so the gap, were made self-consistent with spin–orbit coupling, with no atom moved.", "The crystal has an inversion, which with time reversal keeps every level twofold, so no band's spins are split.", "Coordinates of k are in the reciprocal axes of the conventional cell.", "The remaining notes are on the crystal's structure and ground state.", "The gap in r²SCAN+rVV10 is typically 20 to 30% too narrow, by our tests."], "structure": {"cell": {"a": 7.978, "b": 7.034, "c": 11.637, "beta": 134.88}, "sites": [["Li", "4e", 0.122, 0.012, 0.4703], ["Sn", "4e", 0.2041, 0.6451, 0.7275], ["N", "4e", 0.1617, 0.2226, 0.9267], ["N", "4e", 0.2511, 0.6978, 0.9307], ["N", "4e", 0.2537, 0.5589, 0.1974], ["H", "4e", 0.1969, 0.6679, 0.4245], ["H", "4e", 0.2078, 0.2171, 0.8647], ["H", "4e", 0.2753, 0.1362, 0.0245], ["H", "4e", 0.2891, 0.0191, 0.7863], ["H", "4e", 0.4072, 0.5486, 0.2256], ["H", "4e", 0.4267, 0.6944, 1.0355]], "relaxed_in": "r²SCAN+rVV10", "starting_structure": "a calculated one from the Materials Project"}, "values": {"r²SCAN_gap_without_the_coupling_eV": 3.17, "r²SCAN_gap_with_the_coupling_eV": 3.17, "valence_top_at": "near k = (0.04, 0.25, −0.17)", "conduction_bottom_at": "Γ", "valence_spin_splitting_meV": 0, "valence_spin_splitting_coefficient_α_eV_Å": 0, "conduction_spin_splitting_meV": 0, "conduction_spin_splitting_coefficient_α_eV_Å": 0}, "ground_state": {"method": "r²SCAN+rVV10", "program": "dft", "energy_above_hull_meV_per_atom": 0, "magnetic_order": "none"}, "notes_on_the_results": {"notes": ["Without the coupling, neither edge is a threefold level that lies clear of the other bands, so no split-off energy is given."]}, "run_times": {"this_property": ["r²SCAN single point (44 atoms, 24 k-points): 17 s on 4 vCPUs (AMD EPYC).", "r²SCAN single point (44 atoms, 90 k-points): 14 s on 16 vCPUs (AMD EPYC).", "r²SCAN single point with band energies, 3 runs (44 atoms, 24 k-points): from 12 s (bands at 31 k-points) to 15 s (bands at 70 k-points) on 16 vCPUs (AMD EPYC), summing to 41 s.", "r²SCAN+SOC single point with band energies (44 atoms, 24 k-points, with a search for the band edges over many further k-points): 22 s on 16 vCPUs (AMD EPYC).", "Together these used 22 vCPU-minutes."]}}